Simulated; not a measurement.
{"formula": "CaGa2S4", "space_group": "Fddd", "property": "surface energy and band edges", "of": {"face": "(0 0 1)", "terminations": ["half a plane of Ca, with S at 0.79 Å, Ga2S2 at 2.51 Å, S at 4.23 Å, Ca at 5.04 Å and S at 5.84 Å beneath it as cut", "half a plane of Ca, with S at 0.79 Å, Ga2S2 at 2.51 Å, S at 4.23 Å, Ca at 5.04 Å and S at 5.84 Å beneath it as cut"]}, "method": {"name": "r²SCAN on a slab, with HSE06 for the band edges that are marked so", "program": "dft", "known_error": "In our tests on ten faces, ionisation energies were on average 0.4 eV off in HSE06 and 0.8 in r²SCAN, and up to 1.1 and 1.7 too low (MgO), and seven faces' affinities 0.3 and 0.4 eV off on average, and up to 0.9 and 1.2; the surface energy is untested."}, "notes": ["The band edges are the crystal's own, and leave out the face's states in the gap, which either side may hold.", "The cut leaves half of one plane on each side, and a face that ends in a whole plane can have very different values.", "The cut breaks 13.1 Ca–S (3.00 to 3.07 Å) bonds per nm², for the two new faces together.", "The slab's two sides end in the same planes, but their atoms may lie differently, so its energy and stress are their means, and any pair of numbers has one for each.", "The slab is bare and stoichiometric. A learned potential (PET-OMat) chose its cut and starting positions, from which r²SCAN relaxed it, with its middle held. A reconstruction may have been missed.", "The remaining notes are on the crystal's structure and ground state.", "The gap in r²SCAN is typically 20 to 30% too narrow, by our tests."], "values": {"mean_surface_energy_J_per_m2": 0.52, "ionisation_energy_eV": [4.98, 5.14], "electron_affinity_eV": [1.76, 1.93], "ionisation_energy_hse06_eV": [5.36, 5.52], "electron_affinity_hse06_eV": [1.41, 1.57], "filled_surface_states_above_valence_top_eV": 0.37, "mean_tensile_surface_stress_averaged_over_directions_N_per_m": -0.3, "outer_atoms_move_out_from_slab_middle_A": [{"Ca": -0.65}, {"Ca": {"least": -0.74, "greatest": -0.61}}]}, "structure": {"origin_choice": 2, "cell": {"a": 12.15, "b": 20.129, "c": 20.23}, "sites": [["Ca", "8a", 0.125, 0.125, 0.125], ["Ca", "8b", 0.125, 0.125, 0.625], ["Ca", "16g", 0.125, 0.125, 0.3728], ["Ga", "32h", 0.0861, 0.3043, 0.2498], ["Ga", "32h", 0.1243, 0.2617, 0.7507], ["S", "32h", 0.0008, 0.3439, 0.4986], ["S", "32h", 0.0015, 0.2502, 0.6653], ["S", "32h", 0.0014, 0.0002, 0.9147], ["S", "32h", 0.0158, 0.0814, 0.7512]], "relaxed_in": "r²SCAN", "starting_structure": "a calculated one from the Materials Project", "slab": {"atoms": 168, "thickness_A": 30.3, "surface_cell": {"a": 11.76, "b": 11.76, "gamma": 117.8}}}, "ground_state": {"method": "r²SCAN", "program": "dft", "energy_above_hull_meV_per_atom": 0, "magnetic_order": "none"}, "notes_on_the_results": {"notes": ["Another cut of this face gives 0.47 J/m², as the mean of its two sides.", "Another cut of this face gives 0.53 J/m², as the mean of its two sides."]}, "run_times": {"this_property": ["The learned potential PET-OMat, first guess at the structure, which DFT may not use (56 atoms): 8 s on 4 vCPUs (AMD EPYC).", "The learned potential PET-OMat, screening and relaxations of candidate slabs, 4 runs: from 68 s (at most 128 atoms, 1 face) to 7.1 min (at most 200 atoms, 4 faces) on 16 vCPUs (AMD EPYC), summing to 16 min.", "r²SCAN single point, 26 runs: from 14 s (56 atoms, 12 k-points) to 22 min (168 atoms, 25 k-points, cell with vacuum) on 16 vCPUs, summing to 69 min.", "r²SCAN relaxation in a fixed cell, 10 runs (4 k-points, cell with vacuum): from 1.9 min (112 atoms, 5 steps) to 6.4 min (168 atoms, 5 steps) on 16 vCPUs (Intel Xeon), summing to 34 min.", "r²SCAN single point with band energies, 6 runs: from 16 s (56 atoms, 9 k-points, bands at 1 k-point) to 15 min (168 atoms, 4 k-points, bands at 14 k-points, cell with vacuum) on 16 vCPUs (Intel Xeon), summing to 61 min.", "r²SCAN single point with band energies (56 atoms, 4 k-points, bands at 1 k-point): 35 s on 4 vCPUs (Intel Xeon).", "HSE06 single point with band energies (56 atoms, 4 k-points, bands at 4 k-points): 89 s on 32 vCPUs (Intel Xeon).", "HSE06 single point, 5 runs (112 atoms, cell with vacuum): from 5.4 min (1 k-point) to 16 min (4 k-points) on 16 vCPUs, summing to 59 min.", "Together these used 65 vCPU-hours.", "These runs were for 6 cuts of its faces together."]}}